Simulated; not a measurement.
{"material": "amorphous SiO₂/largely crystalline HfO₂ with an oxide layer of 75% Al and 25% Li", "family": "dipole layers between amorphous silica and largely crystalline hafnia", "design": {"dopant": "Al", "codopant": "Li", "share": 25}, "added_cations_1e14_per_cm2": {"Al": 5.44, "Li": 1.81}, "method": "Learned potentials made this structure. NEP89 quenched the two films, and PET-MAD relaxed them, and then, with every mass set to 25 u, melted the middle of the stack at 5000 K, held it at 3200 K for 4.5 ps, cooled it to 1400 K in 9 ps and then to 100 K, and relaxed it. r²SCAN at 500 eV (PAW, Γ point, dipole correction) then relaxed it for up to 12 steps, towards 0.12 eV/Å. Atoms tagged 0 stayed where the potentials put them, and those tagged 2 moved as one body. The undoped stacks' and crystalline oxides' values were calculated beforehand in the DFT code, with the same PAW files. A threshold shift is the vacuum step of a blank, which is the same stack with a layer of HfO₂, less this stack's.", "check_against_measurements": "This method missed its check: for six elements, differences between mean shifts were 0.32 V off, where 0.25 was allowed and predicting no change gives 0.44. That supports a large change's direction, and not its size. The other quantities are unchecked. Measured with Al alone, in other stacks: +40 mV for each 10¹⁴/cm² (Suarez-Segovia et al., IEEE Electron Device Letters), and +0.12 V for 0.56 nm of its oxide (Zheng et al., IEEE Transactions on Electron Devices, 2022). No measured shift was compared for Li.", "limits": "There is no silicon channel, gate metal or fixed charge, and the layer was put at the interface by hand. The potentials have no explicit long-range electrostatics. PET-MAD's energies favour large dipoles more than r²SCAN's do, so it probably exaggerates differences between layers. The slab's free faces can set its gap. The melt's height is fixed by an assumed volume for each oxide, which the added thickness mostly repeats.", "note": "This is one small glass. Its step scatters from glass to glass by 0.6 to 1.2 V, depending on the layer, so only the mean of many is a prediction. A state's shares are as the DFT code divides it among the atoms, and another division would give other shares.", "zero_of_the_shifts": "The blank only adds HfO₂ to HfO₂, which should shift nothing, yet its vacuum step lies 0.26 ± 0.05 V from that of the stack with no layer, for an unknown cause. So the zero of these shifts is unsure by about that much, and those from the blank were mostly more negative than the measured ones.", "threshold_shift_of_all_cells_V": {"mean": -0.305, "standard_error": 0.081, "cells": 128, "mean_from_the_stack_with_no_layer": -0.041}, "r2SCAN": {"vacuum_step_hafnia_less_silica_eV": -2.752, "slab_gap_eV": 2.774, "highest_filled_state_shares": {"O": 0.94, "Si": 0.04, "Hf": 0.0, "Al": 0.0, "Li": 0.02}, "lowest_empty_state_shares": {"O": 0.4, "Si": 0.0, "Hf": 0.6, "Al": 0.0, "Li": 0.0}, "threshold_shift_V": 0.895, "largest_force_left_eV_per_angstrom": 0.553, "dopants": {"Al": {"effective_coordination_number": 4.07, "oxygen_bond_angstrom": 1.777, "share_of_its_oxygens_on_Si": 0.4, "share_of_its_oxygens_on_Hf": 0.5}, "Li": {"effective_coordination_number": 2.88, "oxygen_bond_angstrom": 1.909, "share_of_its_oxygens_on_Si": 0.33, "share_of_its_oxygens_on_Hf": 0.67}}, "Si_O_Si_bridges": 42, "oxygens_on_one_Si": 12, "O_O_bonds": 0}, "structure_from_the_learned_potentials": {"cell_angstrom": [10.5, 10.5, 28.0], "elements": "O O Si O Si O O O O O Si Si O O O O O O O Si O O Si O O O O O Si O O O O Si O Si O Si O O Si O O O Si O O O Si O Si Si Si Si Si O O O O O O O O O Si Si Si Si O Si O Si Hf O O O Hf Hf O O O O O O Hf Hf O O O O O O O O O O O O O O O Hf Hf O O Hf Hf O O Hf Hf O O O Hf O O Hf Hf Hf O Hf O O O O O Hf O O Hf Hf O Hf O O O O Hf Hf O O Hf Hf O O O Al Al Li O Al O O O Li Al Al O Al O O", "tags": "000100110111100000111011001101010000010101100100101111111100111110000000112212212121222121111221222222112111122221221122112121122211211112121112111111111111111111", "positions_angstrom": [[3.497, 2.172, 6.17], [4.709, 10.22, 8.497], [0.591, 2.062, 8.532], [7.553, 2.636, 9.306], [2.102, 1.363, 6.18], [1.678, 7.81, 5.072], [0.639, 2.009, 10.146], [3.01, 3.57, 11.588], [9.574, 1.588, 8.188], [8.862, 0.567, 10.391], [6.849, 4.032, 9.661], [8.105, 6.307, 11.48], [5.412, 3.754, 10.363], [1.025, 2.388, 5.515], [9.637, 4.157, 6.263], [4.038, 8.484, 5.724], [7.383, 0.137, 8.139], [5.687, 0.768, 6.33], [4.806, 7.598, 10.714], [4.155, 4.507, 10.969], [0.053, 5.868, 9.952], [10.448, 8.305, 8.805], [4.584, 0.963, 9.565], [7.656, 4.896, 10.774], [1.365, 6.654, 7.453], [8.922, 6.267, 7.884], [8.442, 7.35, 10.287], [2.358, 7.868, 9.734], [2.509, 8.99, 5.83], [8.704, 2.891, 14.532], [2.26, 10.498, 5.305], [3.318, 0.673, 10.519], [4.19, 7.248, 8.101], [8.236, 1.189, 9.007], [9.948, 6.637, 5.537], [6.011, 10.142, 7.471], [7.526, 5.428, 5.843], [3.748, 7.07, 9.611], [5.747, 3.474, 6.245], [4.947, 2.376, 12.875], [4.978, 2.168, 6.785], [9.142, 6.087, 12.689], [9.918, 1.789, 12.483], [4.911, 2.234, 8.428], [9.001, 5.64, 6.392], [6.831, 6.982, 12.297], [5.216, 6.1, 6.205], [1.629, 1.094, 7.729], [10.28, 0.976, 11.098], [0.963, 3.523, 7.892], [5.261, 6.914, 12.118], [9.632, 6.904, 9.228], [5.866, 1.168, 12.281], [3.358, 2.771, 12.992], [9.773, 9.697, 15.414], [3.439, 5.504, 9.917], [4.712, 5.404, 12.206], [1.279, 2.637, 15.654], [6.573, 4.87, 8.298], [2.074, 9.091, 7.383], [8.951, 0.267, 14.496], [5.822, 1.015, 10.659], [0.741, 10.267, 11.491], [3.206, 3.826, 14.195], [8.729, 1.587, 13.537], [6.244, 4.941, 6.691], [4.938, 7.596, 6.733], [1.471, 7.997, 8.378], [6.199, 8.6, 7.005], [1.042, 6.544, 5.854], [1.518, 5.007, 5.57], [0.704, 3.779, 6.29], [9.655, 9.08, 18.766], [4.325, 2.681, 18.629], [6.332, 6.549, 21.113], [9.832, 4.026, 20.923], [10.149, 3.668, 15.578], [8.082, 5.433, 21.405], [8.078, 9.313, 22.858], [4.84, 5.602, 15.8], [6.332, 4.024, 20.921], [8.047, 2.649, 19.006], [2.832, 6.548, 21.114], [0.712, 10.253, 15.905], [4.582, 5.434, 21.405], [1.08, 0.186, 21.39], [8.085, 6.874, 22.925], [9.705, 2.144, 17.139], [9.831, 1.305, 21.105], [4.609, 5.131, 19.225], [8.142, 10.469, 19.237], [5.474, 10.3, 13.013], [4.49, 8.96, 15.594], [4.579, 9.314, 22.862], [4.582, 6.873, 22.928], [10.016, 7.413, 17.657], [6.329, 9.277, 20.909], [4.58, 4.06, 22.874], [9.832, 6.551, 21.103], [4.58, 1.618, 22.919], [9.832, 9.28, 20.907], [6.333, 8.023, 22.495], [4.462, 7.374, 16.66], [6.502, 7.504, 17.215], [2.832, 9.274, 20.908], [8.13, 6.359, 17.751], [9.922, 3.616, 18.88], [1.256, 2.633, 18.667], [2.336, 7.827, 17.556], [1.081, 5.434, 21.403], [9.832, 8.021, 22.49], [1.082, 4.06, 22.875], [1.081, 1.617, 22.921], [2.453, 4.834, 16.941], [2.832, 8.023, 22.496], [2.831, 1.3, 21.103], [8.127, 5.178, 19.338], [6.261, 3.826, 18.699], [9.832, 2.767, 22.503], [6.331, 2.766, 22.501], [1.066, 5.206, 19.219], [1.28, 1.272, 17.027], [8.08, 4.06, 22.877], [6.218, 2.285, 17.213], [2.83, 4.024, 20.92], [8.047, 7.888, 19.172], [3.154, 0.491, 17.386], [4.58, 0.184, 21.389], [1.077, 6.872, 22.925], [6.331, 1.301, 21.107], [7.888, 1.175, 17.589], [2.862, 4.074, 18.836], [8.081, 1.618, 22.923], [2.927, 9.388, 18.746], [4.636, 0.005, 19.329], [2.581, 6.76, 15.224], [0.977, 10.137, 18.998], [1.08, 9.312, 22.861], [1.078, 6.372, 16.876], [8.081, 0.187, 21.39], [6.208, 10.407, 17.424], [0.167, 5.603, 15.087], [6.314, 8.953, 18.789], [2.831, 2.766, 22.499], [4.436, 7.59, 13.35], [2.778, 9.359, 13.231], [7.004, 4.809, 17.134], [2.586, 7.617, 13.59], [4.841, 1.128, 17.863], [1.18, 5.686, 11.241], [2.47, 1.471, 13.102], [10.286, 6.798, 13.743], [4.513, 8.07, 18.65], [7.355, 1.536, 12.747], [8.968, 9.839, 16.913], [6.175, 4.332, 15.553], [2.366, 0.148, 11.958], [3.271, 5.06, 15.325], [9.898, 8.221, 14.781], [4.439, 9.342, 13.91], [9.819, 4.838, 17.266], [1.274, 6.873, 12.83]]}, "structure_after_r2SCAN": {"cell_angstrom": [10.5, 10.5, 28.0], "elements": "O O Si O Si O O O O O Si Si O O O O O O O Si O O Si O O O O O Si O O O O Si O Si O Si O O Si O O O Si O O O Si O Si Si Si Si Si O O O O O O O O O Si Si Si Si O Si O Si Hf O O O Hf Hf O O O O O O Hf Hf O O O O O O O O O O O O O O O Hf Hf O O Hf Hf O O Hf Hf O O O Hf O O Hf Hf Hf O Hf O O O O O Hf O O Hf Hf O Hf O O O O Hf Hf O O Hf Hf O O O Al Al Li O Al O O O Li Al Al O Al O O", "tags": "000100110111100000111011001101010000010101100100101111111100111110000000112212212121222121111221222222112111122221221122112121122211211112121112111111111111111111", "positions_angstrom": [[3.497, 2.172, 6.17], [4.709, 10.22, 8.497], [0.591, 2.062, 8.532], [7.54, 2.629, 9.292], [2.102, 1.363, 6.18], [1.678, 7.81, 5.072], [0.659, 2.041, 10.137], [3.078, 3.603, 11.672], [9.574, 1.588, 8.188], [8.868, 0.606, 10.41], [6.892, 4.042, 9.665], [8.239, 6.31, 11.399], [5.481, 3.81, 10.462], [1.025, 2.388, 5.515], [9.637, 4.157, 6.263], [4.038, 8.484, 5.724], [7.383, 0.137, 8.139], [5.687, 0.768, 6.33], [4.906, 7.563, 10.622], [4.181, 4.55, 11.012], [-0.107, 5.967, 10.114], [10.448, 8.305, 8.805], [4.547, 0.978, 9.53], [7.796, 4.877, 10.734], [1.365, 6.654, 7.453], [8.922, 6.267, 7.884], [8.346, 7.427, 10.215], [2.36, 7.832, 9.744], [2.509, 8.99, 5.83], [8.368, 3.59, 14.062], [2.26, 10.498, 5.305], [3.282, 0.822, 10.513], [4.19, 7.248, 8.101], [8.236, 1.189, 9.007], [9.948, 6.637, 5.537], [6.011, 10.142, 7.471], [7.526, 5.428, 5.843], [3.774, 7.048, 9.595], [5.747, 3.474, 6.245], [4.853, 2.067, 12.844], [4.978, 2.168, 6.785], [9.286, 6.3, 12.649], [9.892, 2.065, 12.395], [4.911, 2.234, 8.428], [9.001, 5.64, 6.392], [6.921, 6.855, 12.264], [5.216, 6.1, 6.205], [1.629, 1.094, 7.729], [10.254, 1.097, 11.12], [0.963, 3.523, 7.892], [5.364, 6.963, 12.059], [9.568, 6.955, 9.211], [5.978, 1.155, 12.144], [3.415, 2.772, 13.036], [9.742, 10.374, 14.889], [3.471, 5.495, 9.92], [4.635, 5.521, 12.264], [0.938, 3.694, 14.708], [6.573, 4.87, 8.298], [2.074, 9.091, 7.383], [8.66, 1.068, 14.472], [5.814, 0.926, 10.559], [0.714, 10.428, 11.627], [3.569, 3.721, 14.308], [8.569, 2.206, 13.259], [6.244, 4.941, 6.691], [4.938, 7.596, 6.733], [1.471, 7.997, 8.378], [6.199, 8.6, 7.005], [1.042, 6.544, 5.854], [1.518, 5.007, 5.57], [0.704, 3.779, 6.29], [9.905, 9.697, 18.182], [4.72, 3.249, 18.047], [6.545, 7.149, 20.447], [10.045, 4.626, 20.257], [9.811, 4.636, 14.994], [8.295, 6.034, 20.739], [8.291, 9.913, 22.193], [5.103, 5.74, 15.65], [6.545, 4.624, 20.255], [8.18, 3.21, 18.245], [3.045, 7.148, 20.448], [0.683, 11.038, 15.21], [4.794, 6.034, 20.739], [1.293, 0.786, 20.725], [8.298, 7.474, 22.259], [9.918, 2.697, 16.498], [10.044, 1.905, 20.439], [4.802, 5.776, 18.467], [8.351, 11.101, 18.562], [6.0, 10.307, 12.994], [4.583, 9.177, 15.454], [4.792, 9.914, 22.197], [4.795, 7.473, 22.262], [10.322, 8.007, 17.179], [6.542, 9.877, 20.243], [4.793, 4.66, 22.208], [10.045, 7.151, 20.437], [4.792, 2.218, 22.254], [10.045, 9.88, 20.241], [6.545, 8.623, 21.829], [4.682, 7.553, 16.507], [6.7, 7.928, 16.751], [3.045, 9.874, 20.243], [8.47, 6.982, 17.151], [10.129, 3.935, 18.265], [1.484, 3.095, 17.911], [2.603, 8.235, 17.174], [1.294, 6.034, 20.738], [10.045, 8.622, 21.824], [1.295, 4.66, 22.21], [1.294, 2.217, 22.256], [2.585, 5.079, 16.439], [3.045, 8.623, 21.83], [3.044, 1.901, 20.437], [8.156, 5.791, 18.684], [6.552, 4.495, 17.857], [10.045, 3.367, 21.837], [6.544, 3.366, 21.835], [1.443, 5.809, 18.642], [1.478, 2.194, 15.907], [8.293, 4.66, 22.211], [6.404, 2.902, 16.366], [3.043, 4.624, 20.254], [8.293, 8.5, 18.586], [3.301, 1.227, 16.608], [4.793, 0.785, 20.723], [1.29, 7.473, 22.259], [6.544, 1.901, 20.441], [8.057, 1.716, 16.754], [3.143, 4.453, 18.253], [8.294, 2.218, 22.257], [3.152, 10.032, 18.0], [4.812, 0.648, 18.622], [2.822, 6.947, 14.885], [1.248, 10.629, 18.488], [1.293, 9.912, 22.196], [1.343, 6.748, 16.618], [8.294, 0.788, 20.724], [6.378, 10.988, 16.734], [0.077, 6.535, 14.875], [6.561, 9.551, 18.149], [3.044, 3.367, 21.833], [4.609, 7.813, 13.202], [3.085, 9.668, 13.09], [7.666, 5.286, 16.27], [2.766, 7.947, 13.408], [5.029, 1.738, 17.11], [1.246, 6.473, 11.042], [2.316, 1.646, 13.231], [10.312, 7.487, 13.371], [4.769, 8.669, 18.266], [7.318, 1.973, 12.333], [9.066, 10.247, 16.383], [6.524, 4.464, 14.953], [2.354, 0.367, 11.976], [3.578, 5.286, 14.984], [9.752, 9.023, 14.054], [4.742, 9.537, 13.786], [10.141, 5.369, 16.926], [1.372, 7.438, 12.593]]}, "run_times": ["melt and quench of 2 cells with the learned potential PET-MAD, 64 runs (162 atoms): 2,732 to 5,122 s each on 4 vCPUs (AMD EPYC, Intel Xeon).", "r²SCAN relaxation, 128 runs (162 atoms): 128 to 1,038 s each on 16 vCPUs (AMD EPYC, Intel Xeon).", "HSE06 single point, 4 runs (162 atoms): 562 to 957 s each on 16 vCPUs (AMD EPYC, Intel Xeon)."]}